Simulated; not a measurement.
{"formula": "YBiO3", "space_group": "R3c", "property": "infrared spectrum", "method": {"name": "r²SCAN, from the harmonic vibrations at Γ and the Born charges", "program": "dft", "known_error": "In our tests of r²SCAN on 200 measured infrared and Raman lines of 41 crystals, half of the frequencies were within 1.6% and nine in ten within 7%, soft ones worst, but no intensity was compared with a measurement."}, "notes": ["By symmetry, the optical modes are 4A1 + 9E, seen in both Raman and infrared spectra; and 5A2, seen in neither.", "Only a few kinds of bond are examined in naming a mode's motion, so it may also stretch others.", "The lines are at their harmonic, transverse frequencies. Stability away from Γ wasn't calculated. Intensities are areas, averaged over directions and for a mole of the formula as it's written. A relative one has the largest as 100, and is null where symmetry forbids the line. Brackets give the direction of the field that is absorbed. Only the main shares of the kinetic energy are given.", "r²SCAN can greatly overstate the polar distortion of a salt of Pb or Bi, and the frequencies and the static permittivity may then be well off.", "The values leave out spin–orbit coupling.", "The remaining notes are on the crystal's structure and ground state.", "With spin–orbit coupling a gap in r²SCAN is usually too narrow, so it needn't be nearer the real one than the gap without."], "caution": "Some of these results are doubtful; see the notes after them.", "structure": {"cell": {"a": 6.055, "c": 15.025}, "sites": [["Y", "6a", 0, 0, 0], ["Bi", "6a", 0, 0, 0.2119], ["O", "18b", 0.0464, 0.2907, 0.1118]], "relaxed_in": "r²SCAN", "starting_structure": "a calculated one from the Materials Project"}, "values": {"infrared_active_lines": 13, "strongest_line_cm-1": 266, "its_intensity_km_per_mol": 983, "total_intensity_km_per_mol": 4986, "highest_polar_longitudinal_frequency_cm-1": 579, "lines": [{"frequency_cm-1": 77, "symmetry": "E (⊥ c)", "relative_intensity": 8, "raman_active": true, "kinetic_energy": "Bi 86%"}, {"frequency_cm-1": 107, "symmetry": "A2", "relative_intensity": null, "raman_active": false, "kinetic_energy": "Bi 80%, Y 18%"}, {"frequency_cm-1": 139, "symmetry": "E (⊥ c)", "relative_intensity": 26, "raman_active": true, "kinetic_energy": "Y 41%, Bi 41%, O 18%"}, {"frequency_cm-1": 156, "symmetry": "A1 (∥ c)", "relative_intensity": 19, "raman_active": true, "kinetic_energy": "Y 36%, O 36%, Bi 28%", "motion": "stretches Bi–O"}, {"frequency_cm-1": 209, "symmetry": "E (⊥ c)", "relative_intensity": 28, "raman_active": true, "kinetic_energy": "Y 78%, O 16%"}, {"frequency_cm-1": 213, "symmetry": "A1 (∥ c)", "relative_intensity": 35, "raman_active": true, "kinetic_energy": "O 66%, Y 27%", "motion": "stretches Bi–O"}, {"frequency_cm-1": 233, "symmetry": "A2", "relative_intensity": null, "raman_active": false, "kinetic_energy": "O 98%"}, {"frequency_cm-1": 237, "symmetry": "A2", "relative_intensity": null, "raman_active": false, "kinetic_energy": "Y 80%, Bi 18%"}, {"frequency_cm-1": 253, "symmetry": "E (⊥ c)", "relative_intensity": 87, "raman_active": true, "kinetic_energy": "O 83%, Y 16%"}, {"frequency_cm-1": 266, "symmetry": "E (⊥ c)", "relative_intensity": 100, "raman_active": true, "kinetic_energy": "O 78%, Y 20%", "motion": "stretches Bi–O"}, {"frequency_cm-1": 311, "symmetry": "E (⊥ c)", "relative_intensity": 0, "raman_active": true, "kinetic_energy": "O 98%"}, {"frequency_cm-1": 316, "symmetry": "A1 (∥ c)", "relative_intensity": 99, "raman_active": true, "kinetic_energy": "O 86%", "motion": "stretches Y–O and Bi–O"}, {"frequency_cm-1": 377, "symmetry": "E (⊥ c)", "relative_intensity": 19, "raman_active": true, "kinetic_energy": "O 97%", "motion": "stretches Bi–O"}, {"frequency_cm-1": 429, "symmetry": "E (⊥ c)", "relative_intensity": 61, "raman_active": true, "kinetic_energy": "O 94%", "motion": "stretches Y–O"}, {"frequency_cm-1": 454, "symmetry": "E (⊥ c)", "relative_intensity": 22, "raman_active": true, "kinetic_energy": "O 96%", "motion": "stretches Y–O"}, {"frequency_cm-1": 485, "symmetry": "A2", "relative_intensity": null, "raman_active": false, "kinetic_energy": "O 97%", "motion": "stretches Bi–O"}, {"frequency_cm-1": 492, "symmetry": "A1 (∥ c)", "relative_intensity": 2, "raman_active": true, "kinetic_energy": "O 98%", "motion": "stretches Y–O"}, {"frequency_cm-1": 609, "symmetry": "A2", "relative_intensity": null, "raman_active": false, "kinetic_energy": "O 100%", "motion": "stretches Y–O"}]}, "ground_state": {"method": "r²SCAN", "program": "dft", "energy_above_hull_meV_per_atom": 65, "magnetic_order": "none"}, "notes_on_the_results": {"notes": ["The second strongest line, at 316 cm⁻¹, is 99% as strong as the strongest, so a small error could make them change places.", "The Born charges, as means over directions and each element's atoms, are 3.74 for Y, 4.25 for Bi and −2.66 for O. A line's dipole needn't follow from the mean Born charges, since their principal values run from −3.49 to −1.55 for O.", "The remaining notes are on the crystal's structure and ground state.", "Another structure of this formula, one built by analogy in space group C2/c, lies 14 meV per atom below the crystal.", "Without spin–orbit coupling, a wide gap in r²SCAN of an oxide of Bi is typically within about 10% of the measured edge of absorption."]}, "run_times": {"this_property": ["r²SCAN DFPT Γ-point phonons, permittivity and Born charges with their ground state (10 atoms, 4×4×4 k-mesh, further k-points of its own for the field's response): 20 s on 16 vCPUs (AMD EPYC)."]}}